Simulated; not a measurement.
{"formula": "Sc5PdZn4", "space_group": "P4/mmm", "property": "Bader charges", "method": {"name": "r²SCAN, with Bader's analysis of the density", "program": "our DFT code", "known_error": "In our tests on over 100 crystals, our DFT code's and VASP's mean charges of an element differed by 0.01 e in the median, and by about 0.3 e at most, in perchlorates, where our DFT code's match a calculation with all the electrons."}, "notes": ["Sites are numbered by element in the order of the structure's list, and are given only where an element's atoms differ by 0.05 e or more.", "A Bader charge is not an oxidation state: in a salt it's usually smaller, and in an alloy it also counts how the atoms share the space.", "Our own script averages the atoms' charges, and gives any maximum of the density on a bond between two like atoms of a non-metal or metalloid to those atoms.", "Electrons between the atoms, as in an electride, count as an atom's unless the density has a maximum there."], "structure": {"cell": {"a": 3.329, "c": 16.559}, "sites": [["Sc", "1a", 0, 0, 0], ["Sc", "2g", 0, 0, 0.2015], ["Sc", "2g", 0, 0, 0.4028], ["Pd", "1d", 0.5, 0.5, 0.5], ["Zn", "2h", 0.5, 0.5, 0.1013], ["Zn", "2h", 0.5, 0.5, 0.3007]], "relaxed_in": "r²SCAN", "starting_structure": "a calculated one from the Alexandria database"}, "values": {"mean_charges_e": {"Sc": 1.48, "Pd": -1.75, "Zn": -1.41}, "charges_of_unlike_sites_e": {"Sc1": 1.45, "Sc2": 1.44, "Sc3": 1.53, "Zn1": -1.45, "Zn2": -1.38}, "mean_basin_volumes_Å3": {"Sc": 12.0, "Pd": 26.0, "Zn": 24.4}}, "ground_state": {"method": "r²SCAN", "program": "our DFT code", "energy_above_hull_meV_per_atom": 0, "magnetic_order": "none"}, "run_times": {"this_property": ["Our DFT code, r²SCAN single point with Bader charges (10 atoms, 484 k-points): 28 s on 4 vCPUs (AMD EPYC)."]}}